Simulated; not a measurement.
{"formula": "ScCu12", "space_group": "I4/mmm", "property": "optical response and colour of a metal", "method": {"name": "r²SCAN", "program": "dft", "known_error": "In our tests on 21 metals, its reflectance near 633 nm missed the measured one by 4 percentage points in the median, but by 19 to 28 in copper, TiN and AuAl₂, and in an earlier test by 38 in VN."}, "notes": ["The spectrum is that of independent particles, without local fields or spin–orbit coupling. The free electrons' damping isn't calculated, but taken as 0.1 eV. The transitions between bands are smeared by 0.1 eV, and their lifetimes, which would smooth peaks and dips, are left out.", "A reflectance is a flat surface's at normal incidence, and the colour is that of its mirror reflection in daylight. They and ε are means over polarisations. The film is free-standing and has that mean ε, and the sunlight is AM1.5G. The sphere is far smaller than the wavelength, and a value for a range is a mean over photon energy. The dip is the lowest clear local minimum from 390 to 750 nm, and its place is only rough.", "r²SCAN puts the filled d bands of Cu too high, so any transitions from them begin too low, in a true metal by some tenths of an eV.", "The lowest plasmon is taken as the first energy at which ε₁ rises through zero with an ε₂ under 2, or under 5 if that zero is sharp."], "structure": {"cell": {"a": 8.29, "c": 4.74}, "sites": [["Sc", "2a", 0, 0, 0], ["Cu", "8f", 0.25, 0.25, 0.25], ["Cu", "8i", 0.3535, 0, 0], ["Cu", "8j", 0.2832, 0.5, 0]], "relaxed_in": "r²SCAN", "starting_structure": "a calculated one from the Alexandria database"}, "values": {"unscreened_plasma_energy_of_free_electrons_eV": 5.43, "least_unscreened_plasma_energy_over_polarisations_eV": 4.51, "polarisation_of_plasmon_and_onset": "across c", "lowest_plasmon_eV": null, "interband_onset_eV": null, "reflectance_percent": {"450 nm": 60, "550 nm": 59, "633 nm": 63, "650 nm": 65}, "permittivity_at_633_nm": {"ε1": -8.1, "ε2": 13}, "dip_in_reflectance": {"wavelength_nm": 480, "reflectance_percent": 58}, "interband_ε2": {"0.5 eV": 155, "0.75 eV": 63, "1 eV": 34, "1.25 eV": 19, "1.5 eV": 13, "2 eV": 13, "3 eV": 12, "5 eV": 4.3}, "plasmonic_quality_−ε1/ε2_at_633_nm": 0.61, "colour_CIELAB": {"L*": 81, "a*": 3, "b*": 0, "C*": 3}, "sunlight_absorbed_by_an_opaque_piece_percent": 26, "daylight_through_a_10_nm_film_percent": 28, "width_of_hyperbolic_range_eV": 0.0, "absorption_of_a_small_sphere_in_water_um2_per_um3": {"400 to 700 nm": 17, "700 to 1350 nm": 3.0}, "mean_interband_ε2_from_800_to_2500_nm": 47}, "ground_state": {"method": "r²SCAN", "program": "dft", "energy_above_hull_meV_per_atom": 37, "magnetic_order": "none"}, "notes_on_the_results": {"notes": ["The free electrons' plasma energy is 5.43 eV (5.8 across c and 4.5 along c). The plasmon is given for light polarised across c, where the crystal conducts best. That polarisation's ε₁ first rises through zero at 8.02 eV, but with an ε₂ of 2.2 that is too damped to count as a plasmon. With such a loss a zero counts only if its width is under a fifth of its energy, and this one's width is more than that energy. That polarisation has no plasmon up to 22 eV.", "Up to 8 eV, the mean ε₂ of the transitions between bands has a local peak of 15 at 2.7 eV. For light polarised across c, the ε₂ of the transitions between bands is already over 1 at 0.3 eV, the lowest energy that is looked at, so no onset is given.", "The absorption of a small sphere of it in water has no strong, clear peak between 0.5 and 5 eV, but rises to 105 μm² per μm³ by 5 eV. The sphere's plasmon needs ε₁ near −3.5 and a small ε₂."]}, "run_times": {"this_property": ["r²SCAN single point with independent-particle optics (13 atoms, 360 k-points, 178 bands, k·p interpolation between the k-points): 92 s on 4 vCPUs (AMD EPYC)."]}}